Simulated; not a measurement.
{"formula": "BaZrSe2S", "space_group": "P4/mmm", "property": "orbital make-up of the electronic states", "method": {"name": "r²SCAN+rVV10, with Löwdin's projections of the states", "program": "our DFT code", "known_error": "In our tests on 61 crystals, our DFT code and VASP agreed within 0.05 eV on a centre and 1 point on a share nine times in ten, but another choice of orbitals often changes a share by 10 to 60% of itself, and typically moves a centre by 0.1 eV, or by 0.3 for an early metal's d and 0.7 for a metal's p."}, "notes": ["Our DFT code projects the states on free atoms' orbitals, made orthogonal by Löwdin's method, and our own script averages over energy, so counts and shares are approximate.", "A shell's centre is the mean energy of the middle 80% of its filled states, over all its element's atoms, and its marks are the means around their 10% and 90% points. Its count includes its share of the bonds, so a formally empty shell has one too.", "Energies are from the valence-band top, and states are counted down to −17 eV. A shell may have gaps between its marks, so its centre is a mean and needn't be a level. Weight in a distant band can pull a mark far out, and the centre too.", "The shares of the highest filled and the lowest empty state are means over any states that are degenerate with them. Those within 0.3 eV can differ, since a flatter band nearby can outweigh that state.", "The rest of the states lies in shells that aren't named, such as most elements' outer s, or in no orbital, as between the atoms. Most metals' empty p shells aren't projected on, so their neighbours' counts and shares take in part of that weight.", "The empty d shell of Ba is projected on for the shares, and not for the counts.", "The d shell of Ba is wide enough to take in part of the neighbours' states, so its weight in the filled states can be too high.", "These states are calculated without spin–orbit coupling, which would split Ba 5p and Se 4p."], "caution": "The crystal's structure or ground state is in some doubt; see the notes after the results.", "structure": {"cell": {"a": 5.265, "c": 4.97}, "sites": [["Ba", "1a", 0, 0, 0], ["Zr", "1d", 0.5, 0.5, 0.5], ["Se", "2e", 0, 0.5, 0.5], ["S", "1c", 0.5, 0.5, 0]], "relaxed_in": "r²SCAN+rVV10", "starting_structure": "a calculated one from the Alexandria database"}, "values": {"filled_shells": {"Ba 5p": {"electrons_per_atom": 6.0, "centre_eV": -13.32, "lower_mark_eV": -13.6, "upper_mark_eV": -12.7}, "Zr 4d": {"electrons_per_atom": 2.8, "centre_eV": null, "lower_mark_eV": null, "upper_mark_eV": -1.7}, "Se 4p": {"electrons_per_atom": 4.9, "centre_eV": -2.34, "lower_mark_eV": -4.0, "upper_mark_eV": -0.7}, "S 3p": {"electrons_per_atom": 4.9, "centre_eV": -2.52, "lower_mark_eV": -4.2, "upper_mark_eV": -0.8}}, "shares_within_0.3_eV_of_the_valence_band_top_percent": {"Se 4p": 64, "S 3p": 32, "Ba 5d": 3, "the rest": 1}, "shares_within_0.3_eV_of_the_conduction_band_bottom_percent": {"Zr 4d": 85, "Ba 5d": 6, "Se 4p": 4, "S 3p": 1, "the rest": 3}, "shares_of_the_highest_filled_state_percent": {"Se 4p": 55, "S 3p": 44, "the rest": 1}, "shares_of_the_lowest_empty_state_percent": {"Zr 4d": 87, "Ba 5d": 10, "the rest": 3}}, "ground_state": {"method": "r²SCAN+rVV10", "program": "our DFT code", "energy_above_hull_meV_per_atom": 75, "magnetic_order": "none"}, "notes_on_the_results": {"notes": ["Part of Zr 4d lies far down, among the s bands, which pull its lower mark down to −10.1 eV, and can pull its centre too, which comes out at −3.72 eV, so neither is given as a value.", "The highest energy at which Ba 5p holds most of the states is −13.03 eV, with no empty range between that and the next filled states.", "The remaining notes are on the crystal's structure and ground state.", "In r²SCAN+rVV10, a gap as narrow as this crystal's is often half the real one, or less."]}, "run_times": {"this_property": ["Our DFT code, r²SCAN+rVV10 single point with density of states, 2 runs (5 atoms, 6×6×6 k-mesh, 11×11×11 k-mesh for the density of states): 6 to 8 s each on 16 vCPUs (AMD EPYC).", "Of these, the runs added for the analysis of the shells (methods run: r²SCAN+rVV10) used 2.1 vCPU-minutes.", "Of these, the runs added for the analysis of the band edges (methods run: r²SCAN+rVV10) used 96 vCPU-seconds.", "A calculation may also rest on runs that weren't added for it."]}}